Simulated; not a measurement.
{"formula": "Ti3Ir2Au3", "space_group": "P-62m", "property": "electric field gradients and quadrupole couplings", "method": {"name": "r²SCAN", "program": "dft", "known_error": "These runs use's own PAW data, which differ from the ground state's."}, "notes": ["The gradients are for atoms at rest. Vzz is the tensor's principal value of largest size. A coupling is the size of eQVzz/h, for the isotope's tabulated quadrupole moment Q (Stone, IAEA, INDC(NDS)-0833, 2021).", "Spin–orbit coupling is left out, which can move the gradients at and beside Ir and Au. In our tests it moved some heavy elements' by next to nothing, and Bi's in Bi₂Se₃ by over half."], "caution": "Some of these results are doubtful; see the notes after them.", "structure": {"cell": {"a": 7.145, "c": 2.95}, "sites": [["Ti", "3f", 0.4121, 0, 0], ["Ir", "2d", "1/3", "2/3", 0.5], ["Au", "3g", 0.7706, 0, 0.5]], "relaxed_in": "r²SCAN", "starting_structure": "a guess, made by putting other elements into a known structure and scaling its cell"}, "values": {"sites": {"Ti": {"Vzz_1e21_V_per_m2": 5.32, "asymmetry": 0.48, "isotope": "49Ti", "quadrupole_coupling_size_MHz": 31.8, "highest_NQR_line_MHz": 6.65}, "Ir": {"Vzz_1e21_V_per_m2": 3.91, "asymmetry": 0.0, "isotope": "191Ir", "quadrupole_coupling_size_MHz": 77.2, "highest_NQR_line_MHz": 38.6}, "Au": {"Vzz_1e21_V_per_m2": 19.7, "asymmetry": 0.41, "Vzz_axis": "along c (towards a neighbouring Au)", "isotope": "197Au", "quadrupole_coupling_size_MHz": 260, "highest_NQR_line_MHz": 134}}}, "ground_state": {"method": "r²SCAN", "program": "dft", "energy_above_hull_meV_per_atom": 24, "magnetic_order": "none"}, "notes_on_the_results": {"notes": ["By Löwdin's projections in the DFT code, Au's d orbitals hold 9.63 electrons, and dxy + dx²−y² − (dxz + dyz)/2 − dz² is −0.05, with z along the axis of Vzz. These counts move charge from anions to cations, so they compare only between sites with like neighbours, and to about 0.03 electron. A positive imbalance makes Vzz more positive, but uneven p orbitals, which aren't counted, often outweigh it.", "The gradient at Au is less sure than the known error says. Those of linear gold(I) were 11 to 38% too small, and those of square-planar gold(III) up to 1.9 mm/s off, most of all where the measured one is near zero.", "The gradient at Ir is less sure than the known error says.", "At Ti and Ir, a coarser mesh of k-points may change the gradient by up to a quarter, or by 0.04 × 10²¹ V/m² where it is small."]}, "run_times": {"this_property": ["r²SCAN single point with electric field gradients (8 atoms, 4,032 k-points): 92 s on 4 vCPUs (Intel Xeon).", "r²SCAN single point with electric field gradients on a coarser k-mesh as a check (8 atoms, 1,782 k-points): 58 s on 4 vCPUs (Intel Xeon).", "r²SCAN single point (8 atoms, 833 k-points): 30 s on 4 vCPUs (AMD EPYC).", "Together these used 12 vCPU-minutes."]}}